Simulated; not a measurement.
{"formula": "La2Pt4AsP3", "space_group": "P-4m2", "property": "orbital make-up of the electronic states", "method": {"name": "r²SCAN, with Löwdin's projections of the states", "program": "our DFT code", "known_error": "In our tests on 61 crystals, our DFT code and VASP agreed within 0.05 eV on a centre and 1 point on a share nine times in ten, but another choice of orbitals often changes a share by 10 to 60% of itself, and typically moves a centre by 0.1 eV, or by 0.3 for an early metal's d and 0.7 for a metal's p."}, "notes": ["Our DFT code projects the states on free atoms' orbitals, made orthogonal by Löwdin's method, and our own script averages over energy, so counts and shares are approximate.", "A shell's centre is the mean energy of the middle 80% of its filled states, over all its element's atoms, and its marks are the means around their 10% and 90% points. Its count includes its share of the bonds, so a formally empty shell has one too.", "Energies are from the Fermi level, and states are counted down to −12 eV, or −17 for La 5d, As 4s, As 4p and P 3p. A shell may have gaps between its marks, so its centre is a mean and needn't be a level. Weight in a distant band can pull a mark far out, and the centre too.", "Densities of states are of both spins, and are converged to about 5%, except beside narrow peaks and in dips. Those at the Fermi level are averaged over about 0.1 eV, so beside a steep edge they take in its tail.", "The rest of the states lies in shells that aren't named, such as most elements' outer s, or in no orbital, as between the atoms. Most metals' empty p shells aren't projected on, so their neighbours' counts and shares take in part of that weight.", "The d shell of La is wide enough to take in part of the neighbours' states, so its weight in the filled states and at the Fermi level can be too high.", "The f shell of La is empty in the free atom, so its count is mixed in from other states, and its weight in the filled states and at the Fermi level depends much on the projection.", "These states are calculated without spin–orbit coupling, which would split Pt 5d."], "structure": {"cell": {"a": 4.403, "c": 9.527}, "sites": [["La", "2g", 0, 0.5, 0.2493], ["Pt", "1a", 0, 0, 0], ["Pt", "1b", 0.5, 0.5, 0], ["Pt", "2g", 0, 0.5, 0.6202], ["As", "1c", 0.5, 0.5, 0.5], ["P", "1d", 0, 0, 0.5], ["P", "2g", 0, 0.5, 0.8721]], "relaxed_in": "r²SCAN", "starting_structure": "a calculated one from the Alexandria database"}, "values": {"filled_shells": {"La 5d": {"electrons_per_atom": 2.2, "centre_eV": -3.33, "lower_mark_eV": null, "upper_mark_eV": -0.6}, "La 4f": {"electrons_per_atom": 0.2, "centre_eV": -2.27, "lower_mark_eV": -5.8, "upper_mark_eV": -0.3}, "Pt 5d": {"electrons_per_atom": 8.8, "centre_eV": -4.13, "lower_mark_eV": -6.4, "upper_mark_eV": -1.7}, "As 4s": {"electrons_per_atom": 1.6, "centre_eV": -11.76, "lower_mark_eV": -13.5, "upper_mark_eV": -3.1}, "As 4p": {"electrons_per_atom": 3.4, "centre_eV": -4.72, "lower_mark_eV": -7.6, "upper_mark_eV": -1.2}, "P 3p": {"electrons_per_atom": 3.5, "centre_eV": -4.73, "lower_mark_eV": -7.1, "upper_mark_eV": -0.9}}, "states_at_the_fermi_level_per_eV_per_atom": 0.25, "mean_states_per_eV_per_atom_in_ranges_from_the_fermi_level": {"−1.5 to 0 eV": 0.5, "−0.3 to 0 eV": 0.3, "0 to 0.3 eV": 0.27, "0 to 1.5 eV": 0.36}, "shares_at_the_fermi_level_percent": {"Pt 5d": 34, "P 3p": 27, "La 5d": 17, "As 4p": 6, "La 4f": 5, "As 4s": 1, "the rest": 10}, "states_at_the_fermi_level_per_eV_per_atom_of_its_element": {"La 5d": 0.21, "La 4f": 0.061, "Pt 5d": 0.21, "As 4s": 0.017, "As 4p": 0.16, "P 3p": 0.22}}, "ground_state": {"method": "r²SCAN", "program": "our DFT code", "energy_above_hull_meV_per_atom": 112, "magnetic_order": "none"}, "notes_on_the_results": {"notes": ["Part of La 5d lies far down, among the s bands, which pull its lower mark down to −9.6 eV, so that isn't given as a value.", "Within 1.5 eV of the Fermi level the density of states, per eV and atom and averaged over about 0.1 eV, is highest (0.70) at −1.00 eV. It stays above half of that from −1.83 to −0.23 eV, which reaches beyond those 1.5 eV. Within 1.5 eV of the Fermi level it is lowest (0.25) at the Fermi level."]}, "run_times": {"this_property": ["Our DFT code, r²SCAN single point with density of states (10 atoms, 256 k-points, 1,575-point k-mesh for the density of states): 22 s on 16 vCPUs (AMD EPYC)."]}}